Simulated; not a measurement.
{"formula": "PtGa3", "space_group": "Cmcm", "property": "electric field gradients and quadrupole couplings", "method": {"name": "r²SCAN", "program": "dft", "known_error": "These runs use's own PAW data, which differ from the ground state's."}, "notes": ["The gradients are for atoms at rest. Vzz is the tensor's principal value of largest size. A coupling is the size of eQVzz/h, for the isotope's tabulated quadrupole moment Q (Stone, IAEA, INDC(NDS)-0833, 2021). A site's number counts its element's sites in the structure's order.", "Spin–orbit coupling is left out, which can move the gradients at and beside Pt. In our tests it moved some heavy elements' by next to nothing, and Bi's in Bi₂Se₃ by over half.", "We haven't compared a gradient at Pt with measurement, so the known error doesn't cover it."], "caution": "Some of these results are doubtful; see the notes after them.", "structure": {"cell": {"a": 3.754, "b": 8.753, "c": 8.113}, "sites": [["Pt", "4c", 0, 0.2112, 0.25], ["Ga", "4c", 0, 0.9219, 0.25], ["Ga", "8f", 0, 0.3624, 0.5391]], "relaxed_in": "r²SCAN", "starting_structure": "a calculated one from the Alexandria database"}, "values": {"sites": {"Pt": {"Vzz_1e21_V_per_m2": 12.1, "asymmetry": 0.2, "Vzz_axis": "along a"}, "Ga1": {"Vzz_1e21_V_per_m2": 12.9, "asymmetry": 0.81, "isotope": "69Ga", "quadrupole_coupling_size_MHz": 53.2, "highest_NQR_line_MHz": 29.4}, "Ga2": {"Vzz_1e21_V_per_m2": -2.72, "asymmetry": 0.65, "isotope": "69Ga", "quadrupole_coupling_size_MHz": 11.2, "highest_NQR_line_MHz": 6.0}}}, "ground_state": {"method": "r²SCAN", "program": "dft", "energy_above_hull_meV_per_atom": 30, "magnetic_order": "none"}, "notes_on_the_results": {"notes": ["By Löwdin's projections in the DFT code, Pt's d orbitals hold 8.93 electrons, and dxy + dx²−y² − (dxz + dyz)/2 − dz² is −0.02, with z along the axis of Vzz. These counts move charge from anions to cations, so they compare only between sites with like neighbours, and to about 0.03 electron. A positive imbalance makes Vzz more positive, but uneven p orbitals, which aren't counted, often outweigh it.", "The gradient at Pt is what is left of large parts that cancel.", "At Ga1 and Ga2, a coarser mesh of k-points may change the gradient by up to a quarter, or by 0.04 × 10²¹ V/m² where it is small.", "Where the asymmetry is near 1, Vzz's sign and axis say little."]}, "run_times": {"this_property": ["r²SCAN single point with electric field gradients (8 atoms, 3,000 k-points): 1.8 min on 4 vCPUs (Intel Xeon).", "r²SCAN single point with electric field gradients on a coarser k-mesh as a check (8 atoms, 1,512 k-points): 55 s on 4 vCPUs (Intel Xeon).", "r²SCAN single point (8 atoms, 648 k-points): 32 s on 4 vCPUs (AMD EPYC).", "Together these used 13 vCPU-minutes."]}}